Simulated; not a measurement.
{"property": "adsorption energy", "adsorbate": "TiCl4", "adsorbate_name": "titanium tetrachloride", "adsorbate_formula": "Cl4Ti", "surface": "bare β-Mo₂N(001)", "series": ["Adsorption of the compounds MCl4 on bare β-Mo₂N(001), changing the central atom M", "Adsorption of TiCl4 on the bare (100) faces of cubic nitrides and carbides, changing the compound"], "definition": "The energy of the slab with one adsorbate, less those of the relaxed clean slab and the free adsorbate, so that a negative one means binding. It has no zero-point, thermal or spin–orbit term.", "method": "Plane-wave PAW DFT, with a dipole correction and Gaussian smearing of 0.2 eV, extrapolated to none. r²SCAN+rVV10 relaxed the slabs at a cutoff of 570 eV with a shifted 2×2 mesh, and their energies are single points with a Γ-centred 3×3 mesh. rev-vdW-DF2 and vdW-DF2 each relaxed the lowest structure and its references again, with no search of its own (so a looser form may be lower in it) and with the slab scaled to its own lattice, at 510 eV (570 for vdW-DF2). The free adsorbate is in a box, at Γ with 0.01 eV of smearing. The DFT code's cutoffs are the middle of a smooth edge, and its single points have its search for lower electronic states. The slab's runs have no spin, though r²SCAN+rVV10 would lower the clean one's free energy at this smearing by 0.04 eV by making it magnetic, which is probably an artefact.", "slab": "The slab was cut from the bulk crystal, with 4 atomic layers. The lowest 2 are held at the bulk's places. The best arrangements from annealing with the learned potential PET-MAD-S were at most 0.01 eV lower in DFT. Its cell has 64 Mo and 32 N, and one adsorbate on one side, which is 0.69 per nm².", "search": "The learned potential PET-MAD with D3 and another learned potential proposed poses from 208 starts and 48 further moves. DFT took a few steps in 8 trials, and went on to relax 2. The search was for the whole molecule, and didn't look for its reactions, whose products may lie much lower. Starts were put in contact, so a barrier may lie between the gas and a structure here.", "known_errors": "Against 5 measured energies of small molecules on RuO₂, IrO₂ and TiN, r²SCAN+rVV10 failed our check. It missed them by 0.47 eV on average (41% of their mean), mostly binding too strongly. The other methods' errors in the energies were 31% in rev-vdW-DF2, 17% in vdW-DF2 and 36% in RPBE. None of those adsorbates had Cl or Ti. Against the RPA on its own structures, on Cu, Ru, Mo and TiN, r²SCAN+rVV10 bound molecules more strongly by 0.42 eV on average (44%, in 38 cases), and atoms and radicals by 0.45 eV (12%, in 17). rev-vdW-DF2 did so by 21% and 13%. In 70 random cases, two searches that were at least as thorough as this one differed by over 0.05 eV in five (by up to 1.2 eV, or about 50%), and in a sixth only one of them found a minimum with the molecule whole. So a lower structure is missed in a few per cent or more. In 25 cases, 1.3 to 2 times the area moved the energy by 0.02 eV on average (1%), and 0.19 at most. On ten metallic faces two more held layers moved CO's and O's energies by 0.06 eV on average (2%), and by 0.13 at most.", "notes": ["The energies here count from a higher, metastable form."], "adsorption_energy_eV": {"r²SCAN+rVV10": -4.66, "rev-vdW-DF2": -4.14, "vdW-DF2": -3.12}, "agreement": "The 3 functionals agree on the sign. They span 1.54 eV, or 33% of r²SCAN+rVV10's value.", "log10_of_the_desorption_rate_per_s": {"about": "Only an estimate, which takes the binding energy for the barrier. Its prefactor of 1e16 per second is assumed, and could be off by two or three powers of ten. Each 0.1 eV of error in the energy is about another, and r²SCAN+rVV10 mostly binds too strongly, so the true rate is probably higher, and may lie outside the range. A reaction may come first.", "150 °C": {"r²SCAN+rVV10": -40, "range_over_the_functionals": [-40, -21]}, "300 °C": {"r²SCAN+rVV10": -25, "range_over_the_functionals": [-25, -11]}}, "in_r²SCAN+rVV10": {"geometry": {"about": "A bond here is a distance within 0.4 Å of the sum of two covalent radii, or 0.3 Å with H.", "binding": "Its Ti is bonded to 4 Mo of the surface; 4 of its Cl are each bonded to 1 Mo of the surface.", "bonds_to_the_surface": {"adsorbate Ti (which had bonds to 4 Cl) to surface Mo (which had 3 N among its neighbours)": {"ang": [2.83, 2.83], "bond_index_ICOBI": [0.45, 0.45]}, "adsorbate Ti (which had bonds to 4 Cl) to surface Mo (which had 2 N among its neighbours)": {"ang": [2.92, 2.92], "bond_index_ICOBI": [0.37, 0.37]}, "adsorbate Cl (which had bonds to 1 Ti) to surface Mo (which had 2 N among its neighbours)": {"ang": [2.48, 2.48], "bond_index_ICOBI": [0.38, 0.38]}, "adsorbate Cl (which had bonds to 1 Ti) to surface Mo (which had 3 N among its neighbours)": {"ang": [2.48, 2.48], "bond_index_ICOBI": [0.41, 0.41]}}, "height_of_its_lowest_Ti_over_the_outermost_Mo_and_N_ang": 1.86, "its_most_changed_bonds_free_and_adsorbed_ang": {"Ti–Cl": [[2.172, 2.409], [2.172, 2.409], [2.172, 2.388], [2.172, 2.388]]}, "largest_move_in_the_slab_but_for_H_ang": {"N": 0.15}, "shortest_distance_to_its_periodic_images_ang": 8.7}, "parts_of_the_energy_eV": {"straining_the_slab": 0.57, "straining_the_adsorbate": 3.26, "joining_the_two_in_those_shapes": -8.49}, "rVV10's_term_within_the_whole_eV": -0.75, "bader_charges_e": {"net_on_the_adsorbate's_atoms": -0.99, "at_its_closest_bonds_before_and_after": {"adsorbate Ti (which had bonds to 4 Cl)": [2.03, 1.57], "surface Mo (which had 2 N among its neighbours)": [0.62, 0.73], "adsorbate Cl (which had bonds to 1 Ti)": [-0.51, -0.64], "surface Mo (which had 3 N among its neighbours)": [0.94, 0.95]}}, "dipole_of_the_free_adsorbate_debye": 0.0, "work_function_clean_and_covered_eV": [3.79, 4.21], "d_band_centre_of_the_clean_site_from_the_fermi_level_eV": {"Mo": -0.35}, "vibrations": {"about": "Harmonic and unscaled. The slab is fixed but for atoms bonded to the adsorbate (unless 6.5 or more times as heavy as their partner), so some modes are partly the slab's. The zero-point change is with all of it fixed. The adsorbed list has only modes with over 12% of their kinetic energy on the adsorbate. Modes against the surface are rough, and those under 100 cm⁻¹ aren't listed.", "free_per_cm": [505, 502, 502, 384, 133, 133, 133, 113, 113], "adsorbed_per_cm": [341, 334, 307, 280, 269, 256, 251, 218, 204, 192, 177, 171, 168, 165, 161, 158, 157, 154, 148, 138, 134], "change_of_zero_point_energy_on_adsorption_eV": 0.03}, "other_relaxed_structures": [{"binding": "Its Ti is bonded to 1 Mo and 1 N of the surface; 4 of its Cl are each bonded to 1 Mo of the surface.", "closest_bonds": ["adsorbate Ti (which had bonds to 4 Cl) to surface Mo (which had 3 N among its neighbours), 2.69 Å", "adsorbate Ti (which had bonds to 4 Cl) to surface N (which had bonds to 5 Mo), 1.93 Å"], "energy_from_the_same_zero_eV": -4.17}], "structure": {"about": "In Å, from the slab's nearest atom, with z along the outward normal.", "cell_ang": [[12.014, 0.0, 0.0], [0.0, 12.014, 0.0], [0.0, 0.0, 27.0]], "adsorbate": ["Ti -1.50 -1.50 2.01", "Cl 0.15 0.15 2.47", "Cl -3.16 -3.16 2.47", "Cl 0.16 -3.16 2.54", "Cl -3.16 0.16 2.54"], "nearest_atoms_of_the_slab": ["Mo 0.00 0.00 0.00", "Mo -3.01 -3.00 0.00", "Mo -0.04 -2.96 0.08", "Mo -2.96 -0.04 0.08", "N -1.51 1.58 0.19", "N -1.50 -4.59 0.19", "N -4.59 -1.50 0.19", "N 1.58 -1.51 0.19", "Mo -1.50 -1.50 -1.74", "Mo 0.03 3.07 0.01", "Mo 3.07 0.03 0.01", "Mo -3.04 -6.07 0.01", "Mo -6.08 -3.04 0.01", "Mo 3.02 -3.00 -0.10", "Mo -3.00 3.02 -0.09", "Mo -6.02 0.00 -0.10", "Mo 0.00 -6.02 -0.09"]}}, "as_the_other_functionals_relaxed_it": {"rev-vdW-DF2": {"lattice_longer_by_percent": 0.3, "bond_from_its_Ti_to_Mo_ang": 2.85}, "vdW-DF2": {"lattice_longer_by_percent": 2.9, "bond_from_its_Ti_to_Mo_ang": 2.93}}, "orbital_levels_from_the_vacuum_eV": {"about": "An empty level within 1.2 eV of the vacuum is left out.", "r²SCAN+rVV10": {"free_adsorbate": {"highest_filled": -8.6, "lowest_empty": -4.53}}}, "runs_below": "They are those on the slab with its adsorbate, and any that ran out of memory. The references' had like inputs, and are left out with their warnings. The first steps were stopped after six on purpose, which the DFT code can call a failure.", "run_times": ["relaxations with a learned potential, and not DFT (101 atoms): 15 s on one shared H100.", "search for poses with the learned potential PET-MAD-S 1.6.0 and D3 (101 atoms): 1,128 s on 16 vCPUs (AMD EPYC).", "r²SCAN+rVV10 first steps from several poses in the DFT code, 2 runs (101 atoms): 1,328 to 1,731 s each on 8 vCPUs (AMD EPYC, Intel Xeon).", "r²SCAN+rVV10 relaxation (101 atoms): 349 s on 8 vCPUs (AMD EPYC).", "r²SCAN+rVV10 forces at displaced structures, for vibrations, in the DFT code (101 atoms): 6,597 s on 8 vCPUs (AMD EPYC).", "r²SCAN+rVV10 single point, 2 runs (101 atoms): 251 to 1,022 s each on 16 vCPUs (AMD EPYC, Intel Xeon).", "rev-vdW-DF2 relaxation (101 atoms): 237 s on 8 vCPUs (Intel Xeon).", "rev-vdW-DF2 single point (101 atoms): 112 s on 16 vCPUs (AMD EPYC).", "vdW-DF2 relaxation (101 atoms): 287 s on 8 vCPUs (AMD EPYC).", "vdW-DF2 single point (101 atoms): 177 s on 16 vCPUs (Intel Xeon)."]}